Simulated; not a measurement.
{"formula": "Ni12Ga3Sn", "space_group": "P4/mmm", "property": "magnetic ground state among collinear orders", "method": {"name": "r²SCAN", "program": "dft", "known_error": "On metals of V to Ni other than oxides and halides in our tests, it told rightly whether a magnet has a net moment or is an antiferromagnet in 82 of 96, made strong magnets' net moments 14% too large on average, and gave moments to 13 of 22 that have no magnetic order. Its competing phases and elements may have used any of our builds. Put on one zero, their energies agreed within 0.13 meV per atom in nine of ten, but about one magnetic run in fifty ended in another state."}, "notes": ["The moments are spins alone, and a site's is that within a sphere whose radius is about 0.4 of its atom's shortest bond.", "A label such as Ni1 counts that element's sites, in the structure's order.", "The values with spin–orbit coupling rest on a further run, with no atom moved and the spins started along c. All the others leave it out.", "Moments that are too large can reverse the polarisation's sign, as they do in iron.", "In our tests r²SCAN made most magnetic metals' net moments too large, a few by over half. A weak moment can be several times too large, and even a large one may not be real."], "caution": "Some of these results are doubtful; see the notes after them.", "values": {"magnetic_order": "ferromagnetic", "kind_of_order_is_decided_in_this_method": false, "net_moment_μB_per_formula_unit": 3.17, "magnetisation_T": 0.2, "site_moments_μB": {"Ni1": 0.38, "Ni2": 0.07, "Ni3": 0.42, "Ni4": 0.38, "Ni5": 0.25}, "spin_polarisation_at_fermi_level_percent": -62, "with_spin_orbit": {"sizes_of_spin_moments_μB": {"Ni": {"from": 0.05, "to": 0.4}}, "net_spin_moment_μB_per_formula_unit": 3.02}, "without_it_on_the_same_k_points": {"sizes_of_spin_moments_μB": {"Ni": {"from": 0.05, "to": 0.41}}, "net_spin_moment_μB_per_formula_unit": 3.04}, "list_of_orders": [{"order": "spins opposed in none of the Ni1–Ni4 pairs at 2.50 Å and all of the Ni5–Ni5 pairs at 3.82 Å", "energy_meV_per_magnetic_atom": 0.0}, {"order": "parallel spins", "energy_meV_per_magnetic_atom": 0}, {"order": "spins opposed in half of the Ni1–Ni4 pairs at 2.50 Å and all of the Ni5–Ni5 pairs at 3.82 Å", "energy_meV_per_magnetic_atom": 6.9}]}, "structure": {"cell": {"a": 3.591, "c": 14.214}, "sites": [["Ni", "1a", 0, 0, 0], ["Ni", "1b", 0, 0, 0.5], ["Ni", "2g", 0, 0, 0.2446], ["Ni", "4i", 0, 0.5, 0.1223], ["Ni", "4i", 0, 0.5, 0.3658], ["Ga", "1c", 0.5, 0.5, 0], ["Ga", "2h", 0.5, 0.5, 0.244], ["Sn", "1d", 0.5, 0.5, 0.5]], "relaxed_in": "r²SCAN", "starting_structure": "a calculated one from the Materials Project"}, "ground_state": {"method": "r²SCAN", "program": "dft", "energy_above_hull_meV_per_atom": 8}, "notes_on_the_results": {"notes": ["By their coarse meshes of k-points, the list's energies can be several meV off.", "The polarisation is averaged over about 0.1 eV, and is negative since it favours the minority spin.", "The magnetic order is undecided, since the lowest states are too close to rank with confidence. One of them has opposed spins and no net moment, and the values are for another. DFT often gives a metal weak moments that the real one lacks, so this one's may not be real.", "This is the lowest state found from 35 collinear starts. The list's distances and energies, per magnetic atom, are from rougher runs with fewer k-points, on the structure relaxed from parallel spins. With the full k-points, and relaxed only where that promised a gain, the best other state lies 0.3 meV per magnetic atom higher. The list leaves out the state without moments, which lies at +24. The atoms that count as magnetic here are 11/12 of the Ni."]}}